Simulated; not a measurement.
{"series": "Sn on Ga in α-Ga₂O₃", "what_changes": "the dopant's concentration, and with it the shape of its ordered array", "about": "These values are gathered from the members' own records, and the series may have further members that aren't given here. A pair of members is compared in the methods that have both. The methods disagree on it if two put it in opposite orders, each by more than any stated margin, and it's otherwise too close to tell if one is within that margin. Signs are counted likewise. A percentage is null where the mean size is within the margin. Agreement between methods doesn't show that they're right.", "quantities": [{"quantity": "free electrons for each dopant, with holes negative", "methods_and_checks": ["Plane-wave PAW calculations in VASP 6.6.1 (our patched build) of ordered supercells with the undoped lattice, on r²SCAN's structures (with rVV10 in a layered host), with no spin–orbit coupling. Our own script unfolds their bands onto the host's."], "members": [{"member": "1.56% of the Ga sites (6.5×10²⁰ cm⁻³)", "r²SCAN": 1.0, "TASK": 1.0, "LAK": 1.0}, {"member": "3.12% of the Ga sites (1.3×10²¹ cm⁻³)", "HSE06": 1.0, "r²SCAN": 1.0, "TASK": 1.0, "LAK": 1.0}, {"member": "6.25% of the Ga sites (2.6×10²¹ cm⁻³)", "HSE06": 1.0, "r²SCAN": 1.0, "TASK": 1.0, "LAK": 1.0}], "agreement": {"margin": 0.15, "all methods": {"on_each_member's_sign": {"agree": 3, "disagree": 0}, "on_each_pair's_order": {"agree": 0, "disagree": 0, "too_close_to_tell": 3}}, "TASK against r²SCAN": {"on_each_member's_sign": {"agree": 3, "disagree": 0}, "on_each_pair's_order": {"agree": 0, "disagree": 0, "too_close_to_tell": 3}, "mean_difference": 0.0, "mean_absolute_difference_as_percent_of_the_mean_size": 0.0, "mean_absolute_difference_in_changes_between_members_as_percent_of_their_mean_size": null}, "LAK against r²SCAN": {"on_each_member's_sign": {"agree": 3, "disagree": 0}, "on_each_pair's_order": {"agree": 0, "disagree": 0, "too_close_to_tell": 3}, "mean_difference": 0.0, "mean_absolute_difference_as_percent_of_the_mean_size": 0.0, "mean_absolute_difference_in_changes_between_members_as_percent_of_their_mean_size": null}, "HSE06 against r²SCAN": {"on_each_member's_sign": {"agree": 2, "disagree": 0}, "on_each_pair's_order": {"agree": 0, "disagree": 0, "too_close_to_tell": 1}, "mean_difference": 0.0, "mean_absolute_difference_as_percent_of_the_mean_size": 0.0, "mean_absolute_difference_in_changes_between_members_as_percent_of_their_mean_size": null}}}, {"quantity": "the change in the gap between the host's band edges, at the undoped lattice, in eV", "methods_and_checks": ["Plane-wave PAW calculations in VASP 6.6.1 (our patched build) of ordered supercells with the undoped lattice, on r²SCAN's structures (with rVV10 in a layered host), with no spin–orbit coupling. Our own script unfolds their bands onto the host's. None of these functionals has the carriers' dynamical screening, which narrows a real doped crystal's gap, and only the hybrid has part of their exchange. The gap's narrowing by carriers missed our check: for Si in β-Ga₂O₃ and Zn in GaAs, HSE06 gave only about 12% of that inferred from measurements, and the meta-GGAs about 5%. For 11 isovalent dopants in tetrahedral hosts and In₂O₃, HSE06's change of gap, with the lattice free, always had the measured sign, and a median error of 0.02 eV, or 18% (15 to 34% in the meta-GGAs). It missed our check on the differences between one host's dopants. The array's shape matters. For 147 dopants in two shapes of cell, scaled to one concentration, r²SCAN's change of gap differed by a median of 0.012 eV (28% of it), and for one in ten by over 0.04 eV, or more than its own size. The edges are the host's own, at 0.45 of the way from Γ to X and at Γ, and each is the mean of any states that the dopant splits, at one k-point of the cell. Its own states, a split-off one or another valley may lie further into the gap."], "members": [{"member": "1.56% of the Ga sites (6.5×10²⁰ cm⁻³)", "r²SCAN": -0.042, "TASK": -0.066, "LAK": -0.038}, {"member": "3.12% of the Ga sites (1.3×10²¹ cm⁻³)", "HSE06": -0.192, "r²SCAN": -0.068, "TASK": -0.111, "LAK": -0.06}, {"member": "6.25% of the Ga sites (2.6×10²¹ cm⁻³)", "HSE06": -0.355, "r²SCAN": -0.13, "TASK": -0.211, "LAK": -0.116}], "agreement": {"margin": 0.01, "all methods": {"on_each_member's_sign": {"agree": 3, "disagree": 0}, "on_each_pair's_order": {"agree": 3, "disagree": 0}}, "TASK against r²SCAN": {"on_each_member's_sign": {"agree": 3, "disagree": 0}, "on_each_pair's_order": {"agree": 3, "disagree": 0}, "mean_difference": -0.0493, "mean_absolute_difference_as_percent_of_the_mean_size": 61.7, "mean_absolute_difference_in_changes_between_members_as_percent_of_their_mean_size": 64.8}, "LAK against r²SCAN": {"on_each_member's_sign": {"agree": 3, "disagree": 0}, "on_each_pair's_order": {"agree": 3, "disagree": 0}, "mean_difference": 0.00867, "mean_absolute_difference_as_percent_of_the_mean_size": 10.8, "mean_absolute_difference_in_changes_between_members_as_percent_of_their_mean_size": 11.4}, "HSE06 against r²SCAN": {"on_each_member's_sign": {"agree": 2, "disagree": 0}, "on_each_pair's_order": {"agree": 1, "disagree": 0}, "mean_difference": -0.174, "mean_absolute_difference_as_percent_of_the_mean_size": 176.3, "mean_absolute_difference_in_changes_between_members_as_percent_of_their_mean_size": 162.9}}}, {"quantity": "the change in the gap once the lattice is free, in eV", "methods_and_checks": ["Plane-wave PAW calculations in VASP 6.6.1 (our patched build) of ordered supercells with the undoped lattice, on r²SCAN's structures (with rVV10 in a layered host), with no spin–orbit coupling. Our own script unfolds their bands onto the host's. None of these functionals has the carriers' dynamical screening, which narrows a real doped crystal's gap, and only the hybrid has part of their exchange. The gap's narrowing by carriers missed our check: for Si in β-Ga₂O₃ and Zn in GaAs, HSE06 gave only about 12% of that inferred from measurements, and the meta-GGAs about 5%. For 11 isovalent dopants in tetrahedral hosts and In₂O₃, HSE06's change of gap, with the lattice free, always had the measured sign, and a median error of 0.02 eV, or 18% (15 to 34% in the meta-GGAs). It missed our check on the differences between one host's dopants. The array's shape matters. For 147 dopants in two shapes of cell, scaled to one concentration, r²SCAN's change of gap differed by a median of 0.012 eV (28% of it), and for one in ten by over 0.04 eV, or more than its own size. The edges are the host's own, at 0.45 of the way from Γ to X and at Γ, and each is the mean of any states that the dopant splits, at one k-point of the cell. Its own states, a split-off one or another valley may lie further into the gap. To that is added the undoped host's change of gap, in r²SCAN, under the strain that would free the doped cell."], "members": [{"member": "1.56% of the Ga sites (6.5×10²⁰ cm⁻³)", "r²SCAN": -0.134, "TASK": -0.159, "LAK": -0.13}, {"member": "3.12% of the Ga sites (1.3×10²¹ cm⁻³)", "HSE06": -0.373, "r²SCAN": -0.25, "TASK": -0.293, "LAK": -0.242}, {"member": "6.25% of the Ga sites (2.6×10²¹ cm⁻³)", "HSE06": -0.711, "r²SCAN": -0.485, "TASK": -0.567, "LAK": -0.472}], "agreement": {"margin": 0.01, "all methods": {"on_each_member's_sign": {"agree": 3, "disagree": 0}, "on_each_pair's_order": {"agree": 3, "disagree": 0}}, "TASK against r²SCAN": {"on_each_member's_sign": {"agree": 3, "disagree": 0}, "on_each_pair's_order": {"agree": 3, "disagree": 0}, "mean_difference": -0.05, "mean_absolute_difference_as_percent_of_the_mean_size": 17.3, "mean_absolute_difference_in_changes_between_members_as_percent_of_their_mean_size": 16.2}, "LAK against r²SCAN": {"on_each_member's_sign": {"agree": 3, "disagree": 0}, "on_each_pair's_order": {"agree": 3, "disagree": 0}, "mean_difference": 0.00833, "mean_absolute_difference_as_percent_of_the_mean_size": 2.9, "mean_absolute_difference_in_changes_between_members_as_percent_of_their_mean_size": 2.6}, "HSE06 against r²SCAN": {"on_each_member's_sign": {"agree": 2, "disagree": 0}, "on_each_pair's_order": {"agree": 1, "disagree": 0}, "mean_difference": -0.174, "mean_absolute_difference_as_percent_of_the_mean_size": 47.5, "mean_absolute_difference_in_changes_between_members_as_percent_of_their_mean_size": 43.8}}}, {"quantity": "the Fermi level's depth into the conduction band, in eV", "methods_and_checks": ["Plane-wave PAW calculations in VASP 6.6.1 (our patched build) of ordered supercells with the undoped lattice, on r²SCAN's structures (with rVV10 in a layered host), with no spin–orbit coupling. Our own script unfolds their bands onto the host's. The rise of the absorption edge, or of the Fermi level over the valence edge, missed our check: for 10 donors in oxides and GaN, HSE06's was always above the measured one, by a median of 0.24 eV, or 82%, and the meta-GGAs' by 0.23 to 0.29 eV. It had the right order in 39 of the 41 pairs of one lab's samples that differ by over 0.05 eV. Between two shapes of cell, for 120 donors and acceptors in r²SCAN, the dopant's effect on the Fermi level differed by a median of 0.006 eV (2% of its depth), and for one in ten by over 0.04 eV (9%). Its effect on the mass differed by under 4% of the mass for nine in ten."], "members": [{"member": "1.56% of the Ga sites (6.5×10²⁰ cm⁻³)", "r²SCAN": 0.87, "TASK": 0.798, "LAK": 0.851}, {"member": "3.12% of the Ga sites (1.3×10²¹ cm⁻³)", "HSE06": 1.293, "r²SCAN": 1.251, "TASK": 1.154, "LAK": 1.231}, {"member": "6.25% of the Ga sites (2.6×10²¹ cm⁻³)", "HSE06": 1.791, "r²SCAN": 1.704, "TASK": 1.565, "LAK": 1.695}], "agreement": {"margin": 0.03, "all methods": {"on_each_member's_sign": {"agree": 3, "disagree": 0}, "on_each_pair's_order": {"agree": 3, "disagree": 0}}, "TASK against r²SCAN": {"on_each_member's_sign": {"agree": 3, "disagree": 0}, "on_each_pair's_order": {"agree": 3, "disagree": 0}, "mean_difference": -0.103, "mean_absolute_difference_as_percent_of_the_mean_size": 8.1, "mean_absolute_difference_in_changes_between_members_as_percent_of_their_mean_size": 8.0}, "LAK against r²SCAN": {"on_each_member's_sign": {"agree": 3, "disagree": 0}, "on_each_pair's_order": {"agree": 3, "disagree": 0}, "mean_difference": -0.016, "mean_absolute_difference_as_percent_of_the_mean_size": 1.3, "mean_absolute_difference_in_changes_between_members_as_percent_of_their_mean_size": 1.3}, "HSE06 against r²SCAN": {"on_each_member's_sign": {"agree": 2, "disagree": 0}, "on_each_pair's_order": {"agree": 1, "disagree": 0}, "mean_difference": 0.0645, "mean_absolute_difference_as_percent_of_the_mean_size": 4.4, "mean_absolute_difference_in_changes_between_members_as_percent_of_their_mean_size": 9.9}}}, {"quantity": "the electrons' optical mass, in free electron masses", "methods_and_checks": ["Plane-wave PAW calculations in VASP 6.6.1 (our patched build) of ordered supercells with the undoped lattice, on r²SCAN's structures (with rVV10 in a layered host), with no spin–orbit coupling. Our own script unfolds their bands onto the host's. The masses missed our check against measured plasma energies: for 10 pairs of host and dopant, HSE06's median error was 32%, and the meta-GGAs' 19 to 34%. In HSE06, Mo in In₂O₃ got no mass, and counts as a miss. P in Ge was within 1%, Sn in In₂O₃ about 10% too light, C in GaAs 45% too heavy, and Nb in SrTiO₃ 65% too light. Two labs' masses for Al in ZnO themselves differ by a factor of 1.8. Between two shapes of cell, for 120 donors and acceptors in r²SCAN, the dopant's effect on the Fermi level differed by a median of 0.006 eV (2% of its depth), and for one in ten by over 0.04 eV (9%). Its effect on the mass differed by under 4% of the mass for nine in ten."], "members": [{"member": "1.56% of the Ga sites (6.5×10²⁰ cm⁻³)", "r²SCAN": 0.377, "TASK": 0.396, "LAK": 0.379}, {"member": "3.12% of the Ga sites (1.3×10²¹ cm⁻³)", "HSE06": 0.418, "r²SCAN": 0.444, "TASK": 0.46, "LAK": 0.443}, {"member": "6.25% of the Ga sites (2.6×10²¹ cm⁻³)", "HSE06": 0.504, "r²SCAN": 0.554, "TASK": 0.565, "LAK": 0.548}], "agreement": {"margin": 0.04, "all methods": {"on_each_member's_sign": {"agree": 3, "disagree": 0}, "on_each_pair's_order": {"agree": 3, "disagree": 0}}, "TASK against r²SCAN": {"on_each_member's_sign": {"agree": 3, "disagree": 0}, "on_each_pair's_order": {"agree": 3, "disagree": 0}, "mean_difference": 0.0153, "mean_absolute_difference_as_percent_of_the_mean_size": 3.3, "mean_absolute_difference_in_changes_between_members_as_percent_of_their_mean_size": 4.5}, "LAK against r²SCAN": {"on_each_member's_sign": {"agree": 3, "disagree": 0}, "on_each_pair's_order": {"agree": 3, "disagree": 0}, "mean_difference": -0.00167, "mean_absolute_difference_as_percent_of_the_mean_size": 0.7, "mean_absolute_difference_in_changes_between_members_as_percent_of_their_mean_size": 4.5}, "HSE06 against r²SCAN": {"on_each_member's_sign": {"agree": 2, "disagree": 0}, "on_each_pair's_order": {"agree": 1, "disagree": 0}, "mean_difference": -0.038, "mean_absolute_difference_as_percent_of_the_mean_size": 7.6, "mean_absolute_difference_in_changes_between_members_as_percent_of_their_mean_size": 21.8}}}, {"quantity": "the electrons' optical mass over that of the undoped host's rigid bands with as many, less one, in %", "methods_and_checks": ["Plane-wave PAW calculations in VASP 6.6.1 (our patched build) of ordered supercells with the undoped lattice, on r²SCAN's structures (with rVV10 in a layered host), with no spin–orbit coupling. Our own script unfolds their bands onto the host's. Between two shapes of cell, for 120 donors and acceptors in r²SCAN, the dopant's effect on the Fermi level differed by a median of 0.006 eV (2% of its depth), and for one in ten by over 0.04 eV (9%). Its effect on the mass differed by under 4% of the mass for nine in ten."], "members": [{"member": "1.56% of the Ga sites (6.5×10²⁰ cm⁻³)", "r²SCAN": 1.0, "TASK": 2.0, "LAK": 1.0}, {"member": "3.12% of the Ga sites (1.3×10²¹ cm⁻³)", "HSE06": -1.0, "r²SCAN": 1.0, "TASK": 3.0, "LAK": 1.0}, {"member": "6.25% of the Ga sites (2.6×10²¹ cm⁻³)", "HSE06": -2.0, "r²SCAN": 3.0, "TASK": 5.0, "LAK": 3.0}], "agreement": {"margin": 8.0, "all methods": {"on_each_member's_sign": {"agree": 0, "disagree": 0, "too_close_to_tell": 3}, "on_each_pair's_order": {"agree": 0, "disagree": 0, "too_close_to_tell": 3}}, "TASK against r²SCAN": {"on_each_member's_sign": {"agree": 0, "disagree": 0, "too_close_to_tell": 3}, "on_each_pair's_order": {"agree": 0, "disagree": 0, "too_close_to_tell": 3}, "mean_difference": 1.67, "mean_absolute_difference_as_percent_of_the_mean_size": null, "mean_absolute_difference_in_changes_between_members_as_percent_of_their_mean_size": null}, "LAK against r²SCAN": {"on_each_member's_sign": {"agree": 0, "disagree": 0, "too_close_to_tell": 3}, "on_each_pair's_order": {"agree": 0, "disagree": 0, "too_close_to_tell": 3}, "mean_difference": 0.0, "mean_absolute_difference_as_percent_of_the_mean_size": null, "mean_absolute_difference_in_changes_between_members_as_percent_of_their_mean_size": null}, "HSE06 against r²SCAN": {"on_each_member's_sign": {"agree": 0, "disagree": 0, "too_close_to_tell": 2}, "on_each_pair's_order": {"agree": 0, "disagree": 0, "too_close_to_tell": 1}, "mean_difference": -3.5, "mean_absolute_difference_as_percent_of_the_mean_size": null, "mean_absolute_difference_in_changes_between_members_as_percent_of_their_mean_size": null}}}, {"quantity": "the lattice's mean linear strain over the dopants' density, in Å³", "methods_and_checks": ["r²SCAN in VASP 6.6.1 (our patched build): the stress of an ordered supercell, relaxed at the undoped lattice, over the host's stiffness. Against measured lattices, for 17 dopants in Si, Ge, diamond, GaAs, GaSb and two oxides, the median error in the strain over the dopants' density was 0.25 Å³, or 9%, with every sign right, which passed our check. In those oxides, Nb's in SrTiO₃ was 1% too large, and Sn's in In₂O₃ 37% too small. It has no layered host."], "members": [{"member": "1.56% of the Ga sites (6.5×10²⁰ cm⁻³)", "r²SCAN": 4.22}, {"member": "3.12% of the Ga sites (1.3×10²¹ cm⁻³)", "r²SCAN": 4.15}, {"member": "6.25% of the Ga sites (2.6×10²¹ cm⁻³)", "r²SCAN": 4.05}]}]}